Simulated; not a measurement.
{"formula": "Tl2WO4", "space_group": "P-3m1", "property": "electric field gradients and quadrupole couplings", "method": {"name": "r²SCAN", "program": "dft", "known_error": "In our tests on 74 crystals, 83 quadrupole couplings of various elements lay typically 10% from the measured ones, and within 25% four times in five, though small ones can be far off."}, "notes": ["The gradients are for atoms at rest. Vzz is the tensor's principal value of largest size. A coupling is the size of eQVzz/h, for the isotope's tabulated quadrupole moment Q (Stone, IAEA, INDC(NDS)-0833, 2021). A site's number counts its element's sites in the structure's order.", "Spin–orbit coupling is left out, which can move the gradients at and beside Tl and W. In our tests it moved some heavy elements' by next to nothing, and Bi's in Bi₂Se₃ by over half.", "The remaining notes are on the crystal's structure and ground state.", "A real form can lie above another if it is made at high pressure or temperature. DFT can also misrank two forms, as r²SCAN puts rutile above anatase, and hcp Co above bcc.", "In a wide-gap oxide of Ti, V, Nb, Ta, Mo or W, the gap in r²SCAN is typically 0 to 15% below the measured edge of absorption, by our tests.", "With spin–orbit coupling a gap in r²SCAN is usually too narrow, so it needn't be nearer the real one than the gap without."], "caution": "Some of these results are doubtful; see the notes after them.", "structure": {"cell": {"a": 6.226, "c": 8.34}, "sites": [["Tl", "1a", 0, 0, 0], ["Tl", "1b", 0, 0, 0.5], ["Tl", "2d", "1/3", "2/3", 0.1805], ["W", "2d", "1/3", "2/3", 0.6826], ["O", "2d", "1/3", "2/3", 0.4683], ["O", "6i", 0.1786, 0.8214, 0.7566]], "relaxed_in": "r²SCAN", "starting_structure": "a calculated one from the Materials Project"}, "values": {"sites": {"Tl1": {"Vzz_1e21_V_per_m2": -10.8, "asymmetry": 0.0}, "Tl2": {"Vzz_1e21_V_per_m2": -11.4, "asymmetry": 0.0}, "Tl3": {"Vzz_1e21_V_per_m2": -23.1, "asymmetry": 0.0}, "W": {"Vzz_1e21_V_per_m2": -4.24, "asymmetry": 0.0}, "O1": {"Vzz_1e21_V_per_m2": 2.75, "asymmetry": 0.0, "Vzz_axis": "along c (towards a neighbouring W)", "isotope": "17O", "quadrupole_coupling_size_MHz": 1.7, "highest_NQR_line_MHz": 0.511}, "O2": {"Vzz_1e21_V_per_m2": 0.65, "asymmetry": 0.93, "Vzz_axis": "at 14° to its shortest bond (to W)", "isotope": "17O", "quadrupole_coupling_size_MHz": 0.401, "highest_NQR_line_MHz": 0.107}}}, "ground_state": {"method": "r²SCAN", "program": "dft", "energy_above_hull_meV_per_atom": 10, "magnetic_order": "none"}, "notes_on_the_results": {"notes": ["By Löwdin's projections, O1's p orbital along the axis of Vzz holds 1.54 electrons, and the two across it 1.68 each on average; O2's p orbital along the axis of Vzz holds 1.56 electrons, and the two across it 1.64 each on average. These counts move charge from anions to cations, so they compare only between sites with like neighbours, and to about 0.03 electron. In our tests an imbalance of under 0.2 electron followed the gradient poorly.", "We haven't compared a gradient at Tl1, Tl2, Tl3 and W with measurement, so the known error doesn't cover it.", "Where the asymmetry is near 1, Vzz's sign and axis say little.", "The remaining notes are on the crystal's structure and ground state.", "The crystal lies 10 meV per atom above another structure of this formula, one built by analogy with a form of Tl₂MoO₄, in space group C2."]}, "run_times": {"this_property": ["r²SCAN single point with electric field gradients (14 atoms, 144 k-points): 14 s on 4 vCPUs (AMD EPYC).", "r²SCAN single point (14 atoms, 144 k-points): 13 s on 4 vCPUs (AMD EPYC).", "Together these used 1.8 vCPU-minutes."]}}